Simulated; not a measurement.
{"formula": "La3Pd8Ga3", "space_group": "C2/m", "property": "orbital make-up of the electronic states", "method": {"name": "r²SCAN, with Löwdin's projections of the states", "program": "our DFT code", "known_error": "In our tests on 61 crystals, our DFT code and VASP agreed within 0.05 eV on a centre and 1 point on a share nine times in ten, but another choice of orbitals often changes a share by 10 to 60% of itself, and typically moves a centre by 0.1 eV, or by 0.3 for an early metal's d and 0.7 for a metal's p."}, "notes": ["Our DFT code projects the states on free atoms' orbitals, made orthogonal by Löwdin's method, and our own script averages over energy, so counts and shares are approximate.", "A shell's centre is the mean energy of the middle 80% of its filled states, over all its element's atoms, and its marks are the means around their 10% and 90% points. Its count includes its share of the bonds, so a formally empty shell has one too.", "Energies are from the Fermi level, and states are counted down to −12 eV, or −17 for La 5d, Ga 4s and Ga 4p. A shell may have gaps between its marks, so its centre is a mean and needn't be a level. Weight in a distant band can pull a mark far out, and the centre too.", "Densities of states are of both spins, and are converged to about 5%, except beside narrow peaks and in dips. Those at the Fermi level are averaged over about 0.1 eV, so beside a steep edge they take in its tail.", "The rest of the states lies in shells that aren't named, such as most elements' outer s, or in no orbital, as between the atoms. Most metals' empty p shells aren't projected on, so their neighbours' counts and shares take in part of that weight.", "The d shell of La is wide enough to take in part of the neighbours' states, so its weight in the filled states and at the Fermi level can be too high.", "The f shell of La is empty in the free atom, so its count is mixed in from other states, and its weight in the filled states and at the Fermi level depends much on the projection."], "values": {"filled_shells": {"La 5d": {"electrons_per_atom": 2.0, "centre_eV": -2.77, "lower_mark_eV": -5.6, "upper_mark_eV": -0.4}, "La 4f": {"electrons_per_atom": 0.2, "centre_eV": -2.28, "lower_mark_eV": -4.2, "upper_mark_eV": -0.3}, "Pd 4d": {"electrons_per_atom": 9.3, "centre_eV": -3.17, "lower_mark_eV": -4.5, "upper_mark_eV": -1.8}, "Ga 4s": {"electrons_per_atom": 1.2, "centre_eV": -6.72, "lower_mark_eV": -8.2, "upper_mark_eV": -1.7}, "Ga 4p": {"electrons_per_atom": 2.0, "centre_eV": -2.98, "lower_mark_eV": -5.3, "upper_mark_eV": -0.5}}, "states_at_the_fermi_level_per_eV_per_atom": 0.4, "mean_states_per_eV_per_atom_in_ranges_from_the_fermi_level": {"−1.5 to 0 eV": 0.45, "−0.3 to 0 eV": 0.39, "0 to 0.3 eV": 0.44, "0 to 1.5 eV": 0.53}, "shares_at_the_fermi_level_percent": {"La 5d": 28, "Ga 4p": 24, "Pd 4d": 23, "La 4f": 3, "Ga 4s": 3, "the rest": 17}, "states_at_the_fermi_level_per_eV_per_atom_of_its_element": {"La 5d": 0.52, "La 4f": 0.065, "Pd 4d": 0.16, "Ga 4s": 0.063, "Ga 4p": 0.45}}, "structure": {"cell": {"a": 15.978, "b": 4.417, "c": 9.115, "beta": 123.15}, "sites": [["La", "2a", 0, 0, 0], ["La", "4i", 0.2947, 0, 0.326], ["Pd", "4i", 0.1177, 0, 0.3967], ["Pd", "4i", 0.1275, 0, 0.8355], ["Pd", "4i", 0.3488, 0, 0.7437], ["Pd", "4i", 0.4955, 0, 0.3254], ["Ga", "2c", 0, 0, 0.5], ["Ga", "4i", 0.3269, 0, 0.9982]], "relaxed_in": "r²SCAN", "starting_structure": "a calculated one from the Alexandria database"}, "ground_state": {"method": "r²SCAN", "program": "our DFT code", "energy_above_hull_meV_per_atom": 17, "magnetic_order": "none"}, "notes_on_the_results": {"notes": ["Within 1.5 eV of the Fermi level the density of states, per eV and atom and averaged over about 0.1 eV, is highest (0.84) at the lower end of that range. Within 1.5 eV of the Fermi level it is lowest (0.35) at −0.90 eV."]}, "run_times": {"this_property": ["Our DFT code, r²SCAN single point with density of states (14 atoms, 9×9×9 k-mesh, 17×17×17 k-mesh for the density of states): 3.2 min on 16 vCPUs (AMD EPYC)."]}}